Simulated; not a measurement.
{"material": "monolayer α-In₂Se₃ (tetrahedral In down) on PdTe₂", "family": "contacts to monolayer semiconductors", "design": {"channel": "tetra-down-In2Se3", "contact": "PdTe2", "face": null}, "system": "monolayer α-In₂Se₃ (tetrahedral In down) on PdTe₂", "channel": "α-In₂Se₃ (tetrahedral In down)", "contact": "PdTe₂", "contact_structure": "1T", "contact_face": "(0001)", "method": "One unstrained sheet on a slab of the contact, relaxed in r²SCAN+rVV10 by our DFT code, with 0.1 eV of Gaussian smearing, from a structure that the learned potential PET-MAD had chosen and relaxed. The free sheet's HSE06 band edges, with spin–orbit shifts from r²SCAN in VASP, are placed by the electrostatic potential at the sheet's innermost atoms. The values are the cells' weighted mean.", "check_against_measurements": {"summary": "Against published spectra of 18 monolayers on clean conductors (such as those of Bruix et al.), hole barriers were 0.20 eV off (root mean square, and 0.64 at worst), and the change from one channel to another 0.13 eV off, while three monolayer transistors' electron barriers (Xing et al. and Liu et al.) were 0.16 to 0.63 eV under the calculated ones. The change from one contact to another is much less sure: in those spectra it was 0.23 eV off, no better than predicting no change (0.20), and in devices, mostly of thicker flakes that were calculated as one sheet, it was 0.34 eV off against 0.42, a gain that rests on one laboratory's series, with only 5 of 14 large calculated changes measured at half their size or more. One more measured contact gave no result, as its relaxation didn't settle. A later comparison, with one spectrum each of MoSSe, WSSe, PtTe₂, phosphorene, arsenene and PbI₂ (such as that of Sakano et al.), was worse: their hole barriers were 0.38 eV off (0.73 for phosphorene), and a change of channel 0.41 eV, against 0.73 for predicting none. Beyond those, only the dichalcogenides of Mo and W, PtSe₂, InSe and GaSe were compared. The other properties, the metallic compounds and most of the other contacts weren't.", "properties": {"electron barrier": {"bar": "missed, with an error of 0.23 eV in a change of contact in spectra, against 0.20 for predicting no change, though it met the bar in devices and, over all the spectra, for a change of channel", "least_change_taken_as_resolved": "0.45 eV"}, "hole barrier": {"bar": "missed, with an error of 0.23 eV in a change of contact in spectra, against 0.20 for predicting no change, though it met the bar in devices and, over all the spectra, for a change of channel", "least_change_taken_as_resolved": "0.45 eV"}}, "failed": {"a barrier's change between two contacts, against spectra": "an error in a change of 0.23 eV, against a bar of 0.40 and 0.20 for predicting no change, though it beat that against devices"}}, "limits": "This is an ideal, clean and static contact to an undoped sheet, unlike a metal that is evaporated straight onto one. The free sheet's edges are moved rigidly, which leaves out the contact's screening of the gap and the mixing of their states. Barriers read from transistors can be far lower. Only pure Fe, Co and Ni have spin, and no charge density wave is looked for, though a contact's free top layer can relax into one. The sheet can shift one thin slab's work function by up to about 0.3 eV.", "notes": ["its edges are moved with the potential at its middle, so once carriers enter a band that lies on one side, the barriers can be off by about 0.3 eV"], "definitions": "The electron barrier is the sheet's conduction edge less the Fermi level, and the hole barrier the Fermi level less its valence edge. The spacing is between the two facing planes of atoms. The work of separation parts the two without letting either relax.", "free_sheet": {"structure": "α", "lattice_A": [4.028, 4.028], "ionisation_energy_eV": 5.498, "electron_affinity_eV": 3.96}, "values": {"electron_barrier_eV": 0.674, "hole_barrier_eV": 0.864, "work_function_of_slab_underside_eV": 4.783, "vacuum_level_change_on_adding_sheet_eV": 1.219, "rigid_work_of_separation_J_per_m2": 0.292, "spacing_between_outer_planes_A": 3.102}, "cells": [{"contact_thickness": "2 layers", "contact_strains": [-0.0055, -0.0055], "area_A2": 14.05, "weight": 0.865, "values": {"electron_barrier_eV": 0.67, "hole_barrier_eV": 0.867, "work_function_of_slab_underside_eV": 4.781, "vacuum_level_change_on_adding_sheet_eV": 1.217, "rigid_work_of_separation_J_per_m2": 0.3, "spacing_between_outer_planes_A": 3.051}, "largest_force_eV_per_A": 0.003, "structure_from_learned_potential": {"cell_A": [[4.028, 0.0, 0.0], [-2.014, 3.488, 0.0], [0.0, 0.0, 31.954]], "symbols": ["Se", "In", "Se", "In", "Se", "Te", "Pd", "Te", "Te", "Pd", "Te"], "positions_A": [[0.02, 2.315, 18.193], [0.016, 4.639, 19.444], [0.078, 4.657, 21.954], [2.106, 3.492, 23.65], [0.092, 2.328, 24.954], [0.007, -0.001, 15.134], [2.022, 1.162, 13.767], [0.008, 2.327, 12.393], [0.0, 0.0, 9.755], [2.014, 1.163, 8.392], [0.0, 2.326, 7.0]]}, "structure_after_dft": {"cell_A": [[4.028, 0.0, 0.0], [-2.014, 3.488, 0.0], [0.0, 0.0, 31.954]], "symbols": ["Se", "In", "Se", "In", "Se", "Te", "Pd", "Te", "Te", "Pd", "Te"], "positions_A": [[0.038, 2.326, 18.15], [0.038, 4.652, 19.395], [0.049, 4.65, 21.904], [2.066, 3.487, 23.586], [0.052, 2.324, 24.899], [0.011, -0.0, 15.099], [2.025, 1.162, 13.727], [0.011, 2.325, 12.372], [0.0, 0.0, 9.86], [2.014, 1.163, 8.513], [0.0, 2.326, 7.122]]}}, {"contact_thickness": "2 layers", "contact_strains": [0.0351, 0.0351], "area_A2": 182.65, "weight": 0.135, "values": {"electron_barrier_eV": 0.696, "hole_barrier_eV": 0.842, "work_function_of_slab_underside_eV": 4.79, "vacuum_level_change_on_adding_sheet_eV": 1.232, "rigid_work_of_separation_J_per_m2": 0.241, "spacing_between_outer_planes_A": 3.424}, "largest_force_eV_per_A": 0.006, "structure_from_learned_potential": {"cell_A": [[-4.028, 13.953, 0.0], [-10.07, -10.465, 0.0], [0.0, 0.0, 31.79]], "symbols": ["Se", "In", "Se", "In", "Se", "Se", "In", "Se", "In", "Se", "Se", "In", "Se", "In", "Se", "Se", "In", "Se", "In", "Se", "Se", "In", "Se", "In", "Se", "Se", "In", "Se", "In", "Se", "Se", "In", "Se", "In", "Se", "Se", "In", "Se", "In", "Se", "Se", "In", "Se", "In", "Se", "Se", "In", "Se", "In", "Se", "Se", "In", "Se", "In", "Se", "Se", "In", "Se", "In", "Se", "Se", "In", "Se", "In", "Se", "Te", "Te", "Te", "Te", "Te", "Te", "Te", "Te", "Te", "Te", "Te", "Te", "Pd", "Pd", "Pd", "Pd", "Pd", "Pd", "Pd", "Pd", "Pd", "Pd", "Pd", "Pd", "Te", "Te", "Te", "Te", "Te", "Te", "Te", "Te", "Te", "Te", "Te", "Te", "Te", "Te", "Te", "Te", "Te", "Te", "Te", "Te", "Te", "Te", "Te", "Te", "Pd", "Pd", "Pd", "Pd", "Pd", "Pd", "Pd", "Pd", "Pd", "Pd", "Pd", "Pd", "Te", "Te", "Te", "Te", "Te", "Te", "Te", "Te", "Te", "Te", "Te", "Te"], "positions_A": [[-14.745, -1.488, 18.05], [-14.728, 0.866, 19.25], [-14.738, 0.877, 21.76], [-12.721, -0.273, 23.445], [-14.724, -1.436, 24.775], [-16.725, 2.032, 17.997], [-16.756, 4.382, 19.201], [-16.756, 4.376, 21.713], [-14.735, 3.214, 23.415], [-16.743, 2.067, 24.748], [-18.791, 5.53, 17.971], [-18.788, 7.836, 19.247], [-18.782, 7.867, 21.756], [-16.759, 6.696, 23.408], [-18.759, 5.527, 24.735], [-12.738, 2.039, 17.979], [-12.766, 4.373, 19.217], [-12.728, 4.38, 21.729], [-10.709, 3.21, 23.445], [-12.727, 2.056, 24.74], [-14.75, 5.546, 17.937], [-14.745, 7.858, 19.206], [-14.74, 7.872, 21.719], [-12.733, 6.704, 23.432], [-14.748, 5.538, 24.721], [-16.785, 8.997, 17.986], [-16.737, 11.311, 19.249], [-16.757, 11.347, 21.76], [-14.749, 10.194, 23.43], [-16.748, 9.008, 24.742], [-10.745, 5.582, 18.027], [-10.737, 7.893, 19.281], [-10.708, 7.878, 21.789], [-8.702, 6.697, 23.508], [-10.735, 5.532, 24.763], [-12.719, 9.057, 17.998], [-12.721, 11.377, 19.236], [-12.722, 11.361, 21.748], [-10.722, 10.19, 23.472], [-12.746, 9.026, 24.748], [-14.747, 12.499, 17.983], [-14.763, 14.825, 19.228], [-14.744, 14.842, 21.741], [-12.731, 13.673, 23.433], [-14.739, 12.513, 24.746], [-6.736, 5.53, 18.066], [-6.688, 7.847, 19.317], [-6.688, 7.863, 21.822], [-4.673, 6.698, 23.482], [-6.682, 5.517, 24.781], [-8.683, 9.042, 18.086], [-8.685, 11.391, 19.272], [-8.692, 11.357, 21.78], [-6.682, 10.189, 23.492], [-8.706, 9.034, 24.79], [-10.691, 12.531, 18.0], [-10.738, 14.859, 19.229], [-10.72, 14.846, 21.741], [-8.701, 13.669, 23.435], [-10.716, 12.522, 24.753], [-12.765, 16.019, 17.996], [-12.79, 18.322, 19.276], [-12.74, 18.338, 21.784], [-10.716, 17.152, 23.453], [-12.73, 15.991, 24.752], [0.009, -0.008, 14.662], [-1.997, 7.017, 14.632], [-3.003, 2.926, 14.668], [-4.064, -1.16, 14.636], [-5.045, -5.25, 14.567], [-5.036, 9.92, 14.596], [-6.001, 5.837, 14.584], [-7.029, 1.732, 14.633], [-8.075, -2.336, 14.626], [-9.048, -6.417, 14.645], [-10.025, 4.616, 14.609], [-11.054, 0.589, 14.635], [-2.344, 0.586, 13.386], [-4.346, 7.582, 13.32], [-5.348, 3.483, 13.35], [-6.382, -0.589, 13.335], [-7.398, -4.658, 13.328], [-7.39, 10.476, 13.327], [-8.374, 6.386, 13.311], [-9.373, 2.314, 13.326], [-10.402, -1.733, 13.326], [-11.406, -5.806, 13.371], [-12.406, 5.224, 13.363], [-13.41, 1.182, 13.341], [-5.695, 12.229, 12.072], [-3.677, 5.239, 12.068], [-4.683, 1.154, 12.078], [-5.716, -2.909, 12.045], [-10.74, 6.97, 12.052], [-6.702, 8.152, 12.035], [-7.691, 4.055, 12.045], [-8.717, -0.004, 12.04], [-9.746, -4.065, 12.058], [-10.734, -8.135, 12.098], [-11.724, 2.916, 12.06], [-12.74, -1.135, 12.043], [0.0, 0.0, 9.571], [-2.014, 6.976, 9.571], [-3.021, 2.907, 9.571], [-4.028, -1.163, 9.571], [-5.035, -5.232, 9.571], [-5.035, 9.883, 9.571], [-6.042, 5.814, 9.571], [-7.049, 1.744, 9.571], [-8.056, -2.326, 9.571], [-9.063, -6.395, 9.571], [-10.07, 4.651, 9.571], [-11.076, 0.581, 9.571], [-2.35, 0.581, 8.292], [-4.364, 7.558, 8.292], [-5.37, 3.488, 8.292], [-6.377, -0.581, 8.292], [-7.384, -4.651, 8.292], [-7.384, 10.465, 8.292], [-8.391, 6.395, 8.292], [-9.398, 2.326, 8.292], [-10.405, -1.744, 8.292], [-11.412, -5.814, 8.292], [-12.419, 5.232, 8.292], [-13.426, 1.163, 8.292], [-5.706, 12.209, 7.0], [-3.692, 5.232, 7.0], [-4.699, 1.163, 7.0], [-5.706, -2.907, 7.0], [-10.741, 6.976, 7.0], [-6.713, 8.139, 7.0], [-7.72, 4.07, 7.0], [-8.727, 0.0, 7.0], [-9.734, -4.07, 7.0], [-10.741, -8.139, 7.0], [-11.748, 2.907, 7.0], [-12.755, -1.163, 7.0]]}, "structure_after_dft": {"cell_A": [[-4.028, 13.953, 0.0], [-10.07, -10.465, 0.0], [0.0, 0.0, 31.79]], "symbols": ["Se", "In", "Se", "In", "Se", "Se", "In", "Se", "In", "Se", "Se", "In", "Se", "In", "Se", "Se", "In", "Se", "In", "Se", "Se", "In", "Se", "In", "Se", "Se", "In", "Se", "In", "Se", "Se", "In", "Se", "In", "Se", "Se", "In", "Se", "In", "Se", "Se", "In", "Se", "In", "Se", "Se", "In", "Se", "In", "Se", "Se", "In", "Se", "In", "Se", "Se", "In", "Se", "In", "Se", "Se", "In", "Se", "In", "Se", "Te", "Te", "Te", "Te", "Te", "Te", "Te", "Te", "Te", "Te", "Te", "Te", "Pd", "Pd", "Pd", "Pd", "Pd", "Pd", "Pd", "Pd", "Pd", "Pd", "Pd", "Pd", "Te", "Te", "Te", "Te", "Te", "Te", "Te", "Te", "Te", "Te", "Te", "Te", "Te", "Te", "Te", "Te", "Te", "Te", "Te", "Te", "Te", "Te", "Te", "Te", "Pd", "Pd", "Pd", "Pd", "Pd", "Pd", "Pd", "Pd", "Pd", "Pd", "Pd", "Pd", "Te", "Te", "Te", "Te", "Te", "Te", "Te", "Te", "Te", "Te", "Te", "Te"], "positions_A": [[-14.744, -1.479, 18.043], [-14.728, 0.875, 19.243], [-14.742, 0.875, 21.752], [-12.722, -0.269, 23.427], [-14.723, -1.432, 24.769], [-16.732, 2.035, 17.986], [-16.757, 4.386, 19.188], [-16.759, 4.372, 21.7], [-14.734, 3.217, 23.391], [-16.742, 2.074, 24.737], [-18.791, 5.536, 17.954], [-18.778, 7.842, 19.237], [-18.785, 7.865, 21.746], [-16.762, 6.698, 23.382], [-18.76, 5.528, 24.721], [-12.736, 2.04, 17.965], [-12.761, 4.371, 19.209], [-12.728, 4.379, 21.72], [-10.709, 3.215, 23.428], [-12.729, 2.061, 24.73], [-14.747, 5.546, 17.928], [-14.739, 7.859, 19.198], [-14.742, 7.869, 21.709], [-12.735, 6.71, 23.414], [-14.752, 5.541, 24.705], [-16.777, 9.006, 17.973], [-16.731, 11.319, 19.243], [-16.762, 11.345, 21.752], [-14.754, 10.197, 23.41], [-16.75, 9.008, 24.731], [-10.735, 5.574, 18.021], [-10.732, 7.888, 19.278], [-10.708, 7.874, 21.786], [-8.703, 6.702, 23.502], [-10.741, 5.535, 24.757], [-12.715, 9.052, 17.986], [-12.718, 11.375, 19.229], [-12.724, 11.356, 21.739], [-10.723, 10.193, 23.457], [-12.753, 9.03, 24.739], [-14.744, 12.502, 17.969], [-14.76, 14.826, 19.222], [-14.746, 14.839, 21.732], [-12.732, 13.674, 23.412], [-14.741, 12.516, 24.736], [-6.727, 5.535, 18.06], [-6.683, 7.852, 19.317], [-6.691, 7.86, 21.822], [-4.676, 6.7, 23.469], [-6.683, 5.516, 24.777], [-8.682, 9.039, 18.08], [-8.686, 11.391, 19.266], [-8.694, 11.349, 21.774], [-6.682, 10.191, 23.481], [-8.708, 9.04, 24.788], [-10.693, 12.528, 17.986], [-10.732, 14.859, 19.22], [-10.721, 14.842, 21.73], [-8.701, 13.669, 23.412], [-10.718, 12.526, 24.743], [-12.76, 16.018, 17.984], [-12.779, 18.319, 19.273], [-12.739, 18.337, 21.78], [-10.717, 17.153, 23.435], [-12.732, 15.991, 24.742], [0.003, -0.009, 14.596], [-2.001, 7.012, 14.578], [-3.012, 2.92, 14.601], [-4.065, -1.162, 14.577], [-5.051, -5.246, 14.53], [-5.041, 9.914, 14.549], [-6.014, 5.829, 14.541], [-7.041, 1.732, 14.579], [-8.079, -2.331, 14.575], [-9.059, -6.411, 14.583], [-10.04, 4.618, 14.558], [-11.062, 0.585, 14.582], [-2.35, 0.584, 13.322], [-4.35, 7.575, 13.279], [-5.359, 3.48, 13.299], [-6.389, -0.587, 13.285], [-7.401, -4.653, 13.283], [-7.393, 10.474, 13.281], [-8.384, 6.385, 13.273], [-9.386, 2.312, 13.278], [-10.405, -1.734, 13.277], [-11.411, -5.807, 13.312], [-12.415, 5.223, 13.306], [-13.414, 1.174, 13.29], [-5.7, 12.221, 12.022], [-3.685, 5.236, 12.021], [-4.697, 1.151, 12.024], [-5.724, -2.908, 12.002], [-10.746, 6.97, 12.011], [-6.708, 8.146, 12.002], [-7.704, 4.051, 12.002], [-8.726, -0.007, 11.985], [-9.749, -4.062, 12.006], [-10.74, -8.137, 12.042], [-11.731, 2.907, 12.007], [-12.744, -1.142, 11.994], [0.0, 0.0, 9.635], [-2.014, 6.976, 9.635], [-3.021, 2.907, 9.635], [-4.028, -1.163, 9.635], [-5.035, -5.232, 9.635], [-5.035, 9.883, 9.635], [-6.042, 5.814, 9.635], [-7.049, 1.744, 9.635], [-8.056, -2.326, 9.635], [-9.063, -6.395, 9.635], [-10.07, 4.651, 9.635], [-11.076, 0.581, 9.635], [-2.35, 0.581, 8.359], [-4.364, 7.558, 8.359], [-5.37, 3.488, 8.359], [-6.377, -0.581, 8.359], [-7.384, -4.651, 8.359], [-7.384, 10.465, 8.359], [-8.391, 6.395, 8.359], [-9.398, 2.326, 8.359], [-10.405, -1.744, 8.359], [-11.412, -5.814, 8.359], [-12.419, 5.232, 8.359], [-13.426, 1.163, 8.359], [-5.706, 12.209, 7.072], [-3.692, 5.232, 7.072], [-4.699, 1.163, 7.072], [-5.706, -2.907, 7.072], [-10.741, 6.976, 7.072], [-6.713, 8.139, 7.072], [-7.72, 4.07, 7.072], [-8.727, 0.0, 7.072], [-9.734, -4.07, 7.072], [-10.741, -8.139, 7.072], [-11.748, 2.907, 7.072], [-12.755, -1.163, 7.072]]}}], "notes_on_the_results": {"notes": ["the sheet is polar, so its ionisation energy and affinity are those of the side that faces the contact; on the free sheet's far side the vacuum level differs from that side's by +1.36 eV, in r²SCAN"]}, "run_times": ["starting structure from the learned potential PET-MAD, 2 runs (11 to 137 atoms): 22 to 53 s each on 16 vCPUs (AMD EPYC).", "r²SCAN+rVV10 relaxation in our DFT code (11 atoms): 69 s on 16 vCPUs (Intel Xeon).", "r²SCAN+rVV10 single point in our DFT code (11 atoms): 50 s on 16 vCPUs (Intel Xeon).", "r²SCAN+rVV10 single points on the whole and its two parts in our DFT code (11 atoms): 58 s on 16 vCPUs (Intel Xeon).", "r²SCAN+rVV10 relaxation in our DFT code (137 atoms): 1,376 s on 60 vCPUs (AMD EPYC).", "r²SCAN+rVV10 single point in our DFT code (137 atoms): 821 s on 60 vCPUs (Intel Xeon).", "r²SCAN+rVV10 single points on the whole and its two parts in our DFT code (137 atoms): 394 s on 60 vCPUs (Intel Xeon)."]}